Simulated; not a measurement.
{"formula": "VSi2", "space_group": "Fddd", "property": "shifts of the vibrations at Γ with pressure", "method": {"name": "harmonic modes at Γ, from force constants by perturbation theory in r²SCAN, in cells with 2% less and more volume, with the shape and atoms relaxed", "program": "The DFT code, with our own scripts for the modes and their slopes", "known_error": "In our only test on a metal, Sb, the slope was nearly twice the measured one, while in 14 insulators without moments, half of 62 measured slopes, all under 10 cm⁻¹ per GPa, were met within 0.4."}, "notes": ["A Grüneisen parameter is −d ln ν/d ln V, and a slope is that times the frequency over the bulk modulus, both at zero pressure and 0 K.", "In our tests on 20 non-magnetic metals in r²SCAN, 1.5 times the k-points along each axis changed the highest line's Grüneisen parameter by 3% or less in 18, and by 10 and 14% in the other two.", "In our tests, two codes' Grüneisen parameters differed by up to 0.15 for lines above 170 cm⁻¹, and mostly by up to 0.4 for those from 90 to 150, and none under 90 was compared.", "The k-points can move a metal's low modes far: in our tests a denser mesh raised one by half in one metal, and made a large imaginary one real in another."], "caution": "Some of these results are doubtful; see the notes after them.", "structure": {"origin_choice": 2, "cell": {"a": 4.507, "b": 7.959, "c": 8.366}, "sites": [["V", "8a", 0.125, 0.125, 0.125], ["Si", "16f", 0.125, 0.4647, 0.125]], "relaxed_in": "r²SCAN", "starting_structure": "a calculated one from the Alexandria database"}, "values": {"highest_mode_slope_cm-1_per_GPa": 3.5, "highest_mode_gruneisen_parameter": 1.33, "least_gruneisen_parameter_of_modes_from_50_cm-1": 0.86, "modes": [{"frequency_cm-1": 208, "symmetry": "B3u", "allowed_in": "infrared", "gruneisen_parameter": 0.92, "slope_cm-1_per_GPa": 1.1, "kinetic_energy_and_motion": "Si 86%"}, {"frequency_cm-1": 214, "symmetry": "B2g", "allowed_in": "Raman", "gruneisen_parameter": 0.86, "slope_cm-1_per_GPa": 1.0, "kinetic_energy_and_motion": "Si 85%, V 15%"}, {"frequency_cm-1": 250, "symmetry": "B1g", "allowed_in": "Raman", "gruneisen_parameter": 1.25, "slope_cm-1_per_GPa": 1.7, "kinetic_energy_and_motion": "V 60%, Si 40%"}, {"frequency_cm-1": 281, "symmetry": "B2g", "allowed_in": "Raman", "gruneisen_parameter": 2.6, "slope_cm-1_per_GPa": 4.1, "kinetic_energy_and_motion": "V 85%, Si 15%; stretches V–Si"}, {"frequency_cm-1": 284, "symmetry": "B1u", "allowed_in": "infrared", "gruneisen_parameter": 1.79, "slope_cm-1_per_GPa": 2.8, "kinetic_energy_and_motion": "Si 81%, V 19%; stretches Si–Si and V–Si"}, {"frequency_cm-1": 307, "symmetry": "B3g", "allowed_in": "Raman", "gruneisen_parameter": 1.71, "slope_cm-1_per_GPa": 2.9, "kinetic_energy_and_motion": "V 64%, Si 36%; stretches V–Si"}, {"frequency_cm-1": 308, "symmetry": "B2u", "allowed_in": "infrared", "gruneisen_parameter": 2.01, "slope_cm-1_per_GPa": 3.4, "kinetic_energy_and_motion": "V 52%, Si 48%; stretches V–Si"}, {"frequency_cm-1": 314, "symmetry": "B3g", "allowed_in": "Raman", "gruneisen_parameter": 1.15, "slope_cm-1_per_GPa": 2.0, "kinetic_energy_and_motion": "Si 72%, V 28%"}, {"frequency_cm-1": 323, "symmetry": "Ag", "allowed_in": "Raman", "gruneisen_parameter": 2.23, "slope_cm-1_per_GPa": 4.0, "kinetic_energy_and_motion": "Si 100%; stretches Si–Si and V–Si"}, {"frequency_cm-1": 374, "symmetry": "Au", "allowed_in": "neither Raman nor infrared", "gruneisen_parameter": 1.66, "slope_cm-1_per_GPa": 3.5, "kinetic_energy_and_motion": "Si 100%; stretches Si–Si and V–Si"}, {"frequency_cm-1": 396, "symmetry": "B3u", "allowed_in": "infrared", "gruneisen_parameter": 1.53, "slope_cm-1_per_GPa": 3.4, "kinetic_energy_and_motion": "Si 61%, V 39%; stretches V–Si"}, {"frequency_cm-1": 413, "symmetry": "B1g", "allowed_in": "Raman", "gruneisen_parameter": 1.81, "slope_cm-1_per_GPa": 4.2, "kinetic_energy_and_motion": "Si 65%, V 35%; stretches V–Si"}, {"frequency_cm-1": 416, "symmetry": "B1u", "allowed_in": "infrared", "gruneisen_parameter": 1.64, "slope_cm-1_per_GPa": 3.8, "kinetic_energy_and_motion": "Si 66%, V 34%; stretches V–Si"}, {"frequency_cm-1": 447, "symmetry": "B3g", "allowed_in": "Raman", "gruneisen_parameter": 1.08, "slope_cm-1_per_GPa": 2.7, "kinetic_energy_and_motion": "Si 91%; stretches Si–Si and V–Si"}, {"frequency_cm-1": 480, "symmetry": "B1g", "allowed_in": "Raman", "gruneisen_parameter": 1.33, "slope_cm-1_per_GPa": 3.5, "kinetic_energy_and_motion": "Si 95%; stretches Si–Si"}], "bulk_modulus_GPa": 180, "percent_change_of_axes_for_1_percent_of_volume": {"a": 0.31, "b": 0.48, "c": 0.22}}, "measured": ["Measured on VSi2 (P6222): bulk modulus 167.2 GPa (single crystal, Hill average of measured single-crystal elastic constants)."], "ground_state": {"method": "r²SCAN", "program": "dft", "energy_above_hull_meV_per_atom": 25, "magnetic_order": "none"}, "notes_on_the_results": {"notes": ["If it's really a metal, free electrons largely hide the infrared lines.", "A separate calculation of its harmonic spectrum, by frozen waves, found no imaginary mode at its own wavevectors.", "The remaining notes are on the crystal's structure and ground state.", "The crystal lies 25 meV per atom above another structure of this formula, a measured one (COD 1532198) in space group P6_222."]}, "run_times": {"this_property": ["r²SCAN relaxation in a fixed cell, 6 runs (6 atoms, 1,215 k-points): from 6 s (1 step) to 12 s (3 steps) on 16 vCPUs (Intel Xeon), summing to 53 s.", "r²SCAN DFPT Γ-point phonons with their ground state, 3 runs (6 atoms, 1,215 k-points): 2.2 to 2.7 min each on 16 vCPUs (Intel Xeon), summing to 7.5 min.", "Together these used 2.2 vCPU-hours."]}}